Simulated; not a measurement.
{"formula": "Na2Ga2GeS6", "space_group": "Fdd2", "property": "an insulator's optical gap, which is its quasiparticle gap less the exciton's binding", "method": {"name": "G₀W₀ with the Bethe–Salpeter equation, starting from the crystal as relaxed in r²SCAN", "program": "dft", "as_run": ["Optical gap by G₀W₀ and the Bethe–Salpeter equation, in the DFT code, from r²SCAN's states on its structure from r²SCAN. Spin–orbit coupling, phonons and the ions' screening are left out."], "by_quantity": ["optical gap: G₀W₀ and the Bethe–Salpeter equation, for the lowest exciton, which may be dark or indirect"], "in_general": "The lowest singlet exciton's binding energy is taken off G₀W₀'s gap from r²SCAN, which copper can make 1 eV too low. Spin–orbit coupling, phonons and the ions' screening are left out. The result missed 45 measured optical gaps above 3 eV by 0.4 eV on average, against HSE06's 0.8. It was 0.3 eV too high in d⁰ and f⁰ oxides under 5 eV, probably partly because our basis is incomplete, and averaged 0.3 too low above 5 eV. The DFT code calculates the quasiparticle levels and solves the equation. Our own scripts extrapolate both in k-points and basis, subtract the binding from the gap, and use the Wannier–Mott formula for an exciton that is too wide.", "caveats": ["No parameter was fitted to measurement, but r²SCAN is G₀W₀'s usual start here because it came nearest to measured gaps in tests, which may have included this crystal."]}, "notes": ["Optical gap by G₀W₀ and the Bethe–Salpeter equation, in the DFT code, from r²SCAN's states on its structure from r²SCAN. Spin–orbit coupling, phonons and the ions' screening are left out."], "structure": {"cell": {"a": 12.588, "b": 22.667, "c": 7.322}, "sites": [["Na", "16b", 0.0834, 0.2049, 0], ["Ga", "16b", 0.1092, 0.1171, 0.538], ["Ge", "8a", 0, 0, 0.2536], ["S", "16b", 0.0502, 0.4251, 0.5806], ["S", "16b", 0.0643, 0.3612, 0.0689], ["S", "16b", 0.1109, 0.2735, 0.6763]], "relaxed_in": "r²SCAN", "starting_structure": "a measured one from the Crystallography Open Database"}, "values": {"optical_gap_by_G₀W₀_and_the_Bethe–Salpeter_equation_in_eV": 4.04, "energy_of_the_lowest_direct_exciton_by_G₀W₀_and_the_Bethe–Salpeter_equation_in_eV": 4.04, "excess_of_the_least_direct_gap_over_the_band_gap_by_G₀W₀_before_the_exciton_in_eV": 0, "binding_energy_of_the_exciton_that_the_optical_gap_counts_in_eV": 0.5, "band_gap_by_G₀W₀_before_the_exciton_in_eV": 4.54, "is_found_to_have_a_dark_or_weak_lowest_exciton_with_no_bright_line_within_0.4_eV_(counted_as_no_if_its_brightness_isn't_calculated)": false}, "notes_on_the_results": {"notes": ["Band gap by G₀W₀: 4.54 eV, direct, at Γ.", "On r²SCAN's bands, all moved by one shift, the equation binds the lowest singlet exciton by 0.73 eV below the least direct gap, with an electronic permittivity of 3.88 in the random-phase approximation, after numerical corrections to the 0.67 and 0.67 eV that meshes of 21 and 64 k-points give. On G₀W₀'s own levels, by a run on a coarse mesh, that becomes 0.50 eV.", "The lowest singlet is weak, with an oscillator strength of about 0.05 per nm³, under the 0.1 that counts as bright. It sets the optical gap all the same, since it can still absorb a little, by itself or with a phonon. Where the first bright line lies isn't settled.", "Optical gap: 4.04 eV, with a numerical error of about 0.07 eV."], "on_the_method": {"uncertainty_of_the_calculation": {"optical gap": "0.07 eV"}}}, "run_times": {"this_calculation": ["G₀W₀@r²SCAN quasiparticle energies with their ground state, 4 runs (22 atoms): from 51 s (2×2×2 k-mesh, 1,280 bands, 100 eV screening cutoff) to 4.6 min (15 k-points, 1,280 bands, 100 eV screening cutoff) on 16 vCPUs, summing to 12 min.", "G₀W₀@r²SCAN quasiparticle energies with their ground state (22 atoms, 3 k-points, 1,280 bands, 100 eV screening cutoff): 1.9 min on 4 vCPUs (Intel Xeon).", "G₀W₀@r²SCAN quasiparticle energies with their ground state (22 atoms, 3 k-points, 5,083 bands, 260 eV screening cutoff): 6.1 min on 60 vCPUs (AMD EPYC).", "r²SCAN single point with band energies (22 atoms, 21 k-points, bands at 6 k-points): 17 s on 4 vCPUs (AMD EPYC).", "r²SCAN single point with band energies, 2 runs (22 atoms, 75 k-points): 16 s (bands at 53 k-points) and 20 s (bands at 10 k-points) on 16 vCPUs.", "r²SCAN DFPT permittivity and Born charges with their ground state (22 atoms, 24 k-points, 192-point k-mesh for the field's response in a reduced basis): 10 min on 16 vCPUs (Intel Xeon).", "BSE@r²SCAN singlet and triplet excitons with their ground state and RPA screening, 3 runs (22 atoms, 16 valence and 6 conduction bands, 419 empty bands in the screening, 50 eV screening cutoff): from 93 s (21 k-points) to 5.8 min (4×4×4 k-mesh) on 16 vCPUs (AMD EPYC), summing to 9.7 min.", "BSE@r²SCAN singlet and triplet excitons with their ground state and RPA screening (22 atoms, 21 k-points, 36 valence and 42 conduction bands, 1,369 empty bands in the screening, 110 eV screening cutoff): 12 min on 32 vCPUs (AMD EPYC).", "BSE@G₀W₀@r²SCAN singlet exciton with its quasiparticle energies and ground state (22 atoms, 21 k-points, 16 valence and 6 conduction bands, 1,186 empty bands in the screening, 100 eV screening cutoff): 49 min on 16 vCPUs (Intel Xeon).", "Together these used 34 vCPU-hours."]}}